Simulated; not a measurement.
{"formula": "LuI3", "space_group": "R-3", "property": "electric field gradients and quadrupole couplings", "method": {"name": "r²SCAN+rVV10", "program": "dft", "known_error": "In our tests on 74 crystals, 83 quadrupole couplings of various elements lay typically 10% from the measured ones, and within 25% four times in five, though small ones can be far off."}, "notes": ["The gradients are for atoms at rest. Vzz is the tensor's principal value of largest size. A coupling is the size of eQVzz/h, for the isotope's tabulated quadrupole moment Q (Stone, IAEA, INDC(NDS)-0833, 2021).", "Spin–orbit coupling is left out, which can move the gradients at and beside Lu and I. In our tests it moved some heavy elements' by next to nothing, and Bi's in Bi₂Se₃ by over half.", "The remaining notes are on the crystal's structure and ground state.", "The gap of a halide in r²SCAN+rVV10 is typically 25 to 35% too narrow, by our tests.", "With spin–orbit coupling a gap in r²SCAN+rVV10 is usually too narrow, so it needn't be nearer the real one than the gap without."], "caution": "The crystal's structure or ground state is in some doubt; see the notes after the results.", "structure": {"cell": {"a": 7.357, "c": 20.705}, "sites": [["Lu", "6c", 0, 0, 0.1664], ["I", "18f", 0.0008, 0.3433, 0.4168]], "relaxed_in": "r²SCAN+rVV10", "starting_structure": "a calculated one from the Alexandria database"}, "values": {"sites": {"Lu": {"Vzz_1e21_V_per_m2": -0.86, "asymmetry": 0.0, "isotope": "175Lu", "quadrupole_coupling_size_MHz": 72.6, "highest_NQR_line_MHz": 15.6}, "I": {"Vzz_1e21_V_per_m2": -18.4, "asymmetry": 0.14, "Vzz_axis": "at 89° to its shortest bond (to Lu)", "isotope": "127I", "quadrupole_coupling_size_MHz": 307, "highest_NQR_line_MHz": 91.6}}}, "ground_state": {"method": "r²SCAN+rVV10", "program": "dft", "energy_above_hull_meV_per_atom": 0, "magnetic_order": "none"}, "notes_on_the_results": {"notes": ["Among the atoms of I, Vzz lies along 3 different directions.", "By Löwdin's projections, I's p orbital along the axis of Vzz holds 1.83 electrons, and the two across it 1.72 each on average. These counts move charge from anions to cations, so they compare only between sites with like neighbours, and to about 0.03 electron. In our tests an imbalance of under 0.2 electron followed the gradient poorly.", "The remaining notes are on the crystal's structure and ground state.", "Learned potentials relaxed some other structures of this formula and put them higher, and DFT didn't calculate them, so one may still be lower."]}, "run_times": {"this_property": ["r²SCAN+rVV10 single point with electric field gradients (8 atoms, 5×5×5 k-mesh): 43 s on 4 vCPUs (Intel Xeon).", "r²SCAN+rVV10 single point (8 atoms, 5×5×5 k-mesh): 60 s on 4 vCPUs (Intel Xeon).", "Together these used 6.9 vCPU-minutes."]}}